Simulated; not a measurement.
{"formula": "AgNiTiS3", "space_group": "P2_1/m", "property": "plasma frequency and Fermi velocity", "method": {"name": "r²SCAN", "program": "The DFT code and BoltzTraP2 26.3.1", "known_error": "In our tests on 28 metals, its plasma frequencies missed the measured ones by 13% in the median and were mostly too high, most of all in the magnets Fe and FeSn, at 1.7 and 2.6 times the measured."}, "notes": ["BoltzTraP2 interpolated the bands from 704 irreducible k-points. The sums over the Fermi surface are at 300 K, without spin–orbit coupling. The plasma frequency is Drude's, unscreened. All electrons are taken to have one mean free path λ, which isn't calculated. Correlations that make electrons heavier are left out.", "These are the figures of the magnetic order that is given, and can change much with that order.", "The remaining notes are on the crystal's structure and ground state.", "Without a U, r²SCAN can turn an insulating sulfide or selenide with moments into a metal, as r²SCAN did GaV₄S₈ in our tests, though most such metals had no gap in HSE06 either.", "r²SCAN can give a metal moments that are too large, or that the real one lacks, and can choose the wrong order."], "caution": "The crystal's structure or ground state is in some doubt; see the notes after the results.", "structure": {"cell": {"a": 7.764, "b": 3.454, "c": 8.391, "beta": 106.67}, "sites": [["Ag", "2e", 0.1193, 0.25, 0.139], ["Ni", "2e", 0.4234, 0.25, 0.8913], ["Ti", "2e", 0.8032, 0.25, 0.3387], ["S", "2e", 0.3881, 0.25, 0.6233], ["S", "2e", 0.7211, 0.25, 0.0338], ["S", "2e", 0.9534, 0.25, 0.6498]], "relaxed_in": "r²SCAN", "starting_structure": "a calculated one from the Alexandria database"}, "values": {"plasma_frequency_eV": 1.64, "rms_fermi_velocity_1e5_m_per_s": 2.06, "resistivity_times_mean_free_path_1e-16_ohm_m2": 42.2, "lowest_plasma_frequency_eV": 0.96, "highest_plasma_frequency_eV": 2.37, "resistivity_times_mean_free_path_along_best_axis_1e-16_ohm_m2": 22.5, "resistivity_times_mean_free_path_along_worst_axis_1e-16_ohm_m2": 102, "spin_polarisation_of_current_percent": -31}, "ground_state": {"method": "r²SCAN", "program": "dft", "energy_above_hull_meV_per_atom": 84, "magnetic_order": "ferromagnetic", "kind_of_order_is_decided_in_this_method": false}, "notes_on_the_results": {"notes": ["The plasma frequency is 2.37 eV along b, 1.23 at 14° from the normal to the bc plane and 0.96 at 14° from c, with a root mean square of 1.64.", "The resistivity times λ is 22.5 × 10⁻¹⁶ Ω m² along b, 59.3 at 8° from the normal to the bc plane and 102 at 8° from c, with a harmonic mean of 42.2.", "The mean plasma frequency is 0.96 eV for the majority spin and 1.33 eV for the minority spin, which add in squares. In these sums the two spins have 0.06 and 0.37 states per eV and atom, with root-mean-square velocities of 3.15 and 1.81 × 10⁵ m/s. With one relaxation time, the current's spin polarisation is 31%, in favour of the minority spin.", "The remaining notes are on the crystal's structure and ground state.", "Started from a learned potential's guess instead, DFT relaxes the crystal into another form, with space group P2_1/m and 20.78 Å³ per atom, which is 25 meV per atom lower, and which the energy above the hull doesn't count.", "The magnetic order is undecided, since the lowest states are too close to rank with confidence."]}, "run_times": {"this_property": ["r²SCAN single point with band energies, 6 runs (12 atoms, 420 k-points, spin-polarised): from 34 s (bands at 270 k-points) to 74 s (bands at 352 k-points) on 16 vCPUs, summing to 4.7 min.", "BoltzTraP2, band interpolation and Boltzmann transport, 3 runs (12 atoms): from 4 s (9 bands, 100 irreducible k-points) to 5 s (9 bands, 704 irreducible k-points) on 4 vCPUs (AMD EPYC), summing to 14 s.", "Together these used 76 vCPU-minutes."]}}